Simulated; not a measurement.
{"formula": "C8H6F3IO6S", "space_group": "P-1", "property": "effective masses", "method": {"name": "r²SCAN+rVV10 without spin–orbit coupling or phonons, as the bare bands' conductivity masses, averaged over each edge's carriers at 300 K", "program": "The DFT code and BoltzTraP2 26.3.1"}, "notes": ["A carrier's mass is the harmonic mean over directions.", "The distance to the next band is the least at one k-point, among the states within 0.1 eV of the edge.", "A density-of-states mass gives the effective density of states at 300 K, and can lie under the conductivity mass where a band isn't parabolic.", "Values are capped at 50 mₑ. A heavier mass is only rough, and the interpolation's noise can make it far too light.", "Coordinates of k are in the reciprocal axes of the conventional cell.", "The remaining notes are on the crystal's structure and ground state.", "In a crystal of molecules, the gap in r²SCAN+rVV10 was typically 35 to 45% narrower than by G₀W₀ in our tests."], "caution": "Some of these results are doubtful; see the notes after them.", "structure": {"cell": {"a": 5.174, "b": 9.711, "c": 11.957, "alpha": 99.66, "beta": 93.81, "gamma": 89.61}, "sites": [["C", "2i", 0.0011, 0.3569, 0.2354], ["C", "2i", 0.0718, 0.7343, 0.8643], ["C", "2i", 0.1266, 0.6431, 0.6655], ["C", "2i", 0.2746, 0.8275, 0.8667], ["C", "2i", 0.3249, 0.7383, 0.6694], ["C", "2i", 0.3847, 0.3656, 0.8703], ["C", "2i", 0.4024, 0.8303, 0.768], ["C", "2i", 0.3826, 0.0753, 0.2376], ["H", "2i", 0.0289, 0.2675, 0.0595], ["H", "2i", 0.0719, 0.5711, 0.5885], ["H", "2i", 0.1571, 0.4309, 0.2363], ["H", "2i", 0.1474, 0.9372, 0.1543], ["H", "2i", 0.3349, 0.899, 0.9434], ["H", "2i", 0.2119, 0.6435, 0.3768], ["O", "2i", 0.0298, 0.6886, 0.2667], ["O", "2i", 0.1114, 0.1423, 0.8546], ["O", "2i", 0.2783, 0.0774, 0.3293], ["O", "2i", 0.3261, 0.604, 0.4327], ["O", "2i", 0.3051, 0.9944, 0.1445], ["O", "2i", 0.3552, 0.1684, 0.691], ["S", "2i", 0.1838, 0.2327, 0.7754], ["I", "2i", 0.4787, 0.2397, 0.4748], ["F", "2i", 0.2436, 0.432, 0.9526], ["F", "2i", 0.4145, 0.6943, 0.0817], ["F", "2i", 0.4729, 0.4597, 0.8125]], "relaxed_in": "r²SCAN+rVV10", "starting_structure": "a measured one from the Crystallography Open Database"}, "values": {"electron_mass_mₑ": 3.5, "electron_masses_by_direction_mₑ": {"along a": 1.3, "at 5° from the normal to the ab plane": 12, "at 5° from the normal to the ac plane": "over 50"}, "electron_density_of_states_mass_mₑ": 4.2, "effective_density_of_conduction_states_at_300_K_per_cm3": 2.1e+20, "conduction_bottom_at": "zone-boundary point k = (0.5, 0, 0)", "distance_to_the_next_conduction_band_eV": 0.05, "hole_mass_mₑ": 8.4, "hole_masses_by_direction_mₑ": {"along a": 3.5, "at 2° from b": 15, "at 2° from the normal to the ab plane": "over 50"}, "hole_density_of_states_mass_mₑ": 7.1, "effective_density_of_valence_states_at_300_K_per_cm3": 4.7e+20, "valence_top_at": "zone-boundary point k = (0.5, −0.5, 0)", "distance_to_the_next_valence_band_eV": 0.04}, "ground_state": {"method": "r²SCAN+rVV10", "program": "dft", "energy_above_hull_meV_per_atom": 298, "magnetic_order": "none"}, "notes_on_the_results": {"notes": ["Electrons, whose edge lies at the zone-boundary point k = (0.5, 0, 0): 1.32 mₑ along a, 12.1 at 5° from the normal to the ab plane and 69 at 5° from the normal to the ac plane, with a harmonic mean of 3.52. Their density-of-states mass, with all bands and valleys, is 4.16 mₑ. At the edge's own wavevector, the next band lies 0.13 eV higher. Among the states within 0.1 eV of the edge, that vertical distance falls to about 0.05 eV.", "Holes, whose edge lies at the zone-boundary point k = (0.5, −0.5, 0): 3.46 mₑ along a, 14.8 at 2° from b and 370 at 2° from the normal to the ab plane, with a harmonic mean of 8.35. Their density-of-states mass, with all bands and valleys, is 7.09 mₑ. At the edge's own wavevector, the next band lies 0.09 eV lower. Among the states within 0.1 eV of the edge, that vertical distance falls to about 0.04 eV.", "HSE06 puts the valence top at zone-boundary point k = (0.5, 0.5, −0.5), so the holes' masses may differ from these.", "The remaining notes are on the crystal's structure and ground state.", "Its volume ends 6% smaller than in the measured structure from which it began. The calculation leaves out thermal and zero-point expansion."], "on_the_method": {"known_error": "We have no test on crystals of molecules or on bands as narrow as its electrons' and holes', whose masses depend strongly on the functional, and whose real carriers often hop as small polarons."}}, "run_times": {"this_property": ["r²SCAN+rVV10 single point with band energies, 5 runs (50 atoms, 16 k-points): from 9 s (bands at 1 k-point) to 1.8 min (bands at 175 k-points) on 16 vCPUs, summing to 3.6 min.", "BoltzTraP2, band interpolation and Boltzmann transport (50 atoms, 7 bands, 201 irreducible k-points): 3 s on 4 vCPUs (Intel Xeon).", "Together these used 59 vCPU-minutes."]}}